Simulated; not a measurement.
{"formula": "Cs2RhBr4F2", "space_group": "I4/mmm", "property": "relaxed structure and formation energy", "method": {"name": "r²SCAN+rVV10", "program": "dft"}, "notes": ["A learned potential took the relaxation's first steps, and DFT finished it. No distortion of lower symmetry was looked for, except any that an order of spins or orbitals brings, so the crystal may be unstable against one.", "The hull is built from a list of measured and predicted phases of these elements, in the same method. Most of those were relaxed by a learned potential and then loosely by DFT, which in a few left the potential's cell as it was.", "In our tests the cohesive energies of 22 transition metals missed by 0.4 eV per atom on average, and a compound carries its elements' errors in proportion.", "The formation energy is relative to bcc Cs, fcc Rh, solid Br₂ and F₂ molecules.", "Our list of phases has no other structure of this formula, so none was compared.", "Without a U, the gap in r²SCAN+rVV10 of a compound with moments on an open d shell can be several times too narrow.", "The calculation leaves out spin–orbit coupling, which is strong on Rh, and can change or remove the moments, and with them the order and any gap.", "r²SCAN+rVV10 can choose the wrong magnetic order, or give one to a crystal that really has none."], "caution": "Some of these results are doubtful; see the notes after them.", "values": {"formation_energy_eV_per_atom": -1.577, "energy_above_hull_meV_per_atom": 75, "cohesive_energy_eV_per_atom": 3.25, "band_gap_eV": 0.17, "gap_is_direct": false, "least_direct_gap_eV": 0.26, "density_g_per_cm3": 4.41, "volume_Å3_per_atom": 30.39, "magnetic_order": "ferromagnetic", "kind_of_order_is_decided_in_this_method": false, "net_moment_μB_per_formula_unit": 1.0, "dimensions_of_bonding": 3, "is_polar": false, "nearest_neighbours_Å": {"Rh–F": 1.92, "Rh–Br": 2.48, "Cs–Br": 3.66}, "neighbours": {"Cs": "8 Br at 3.66 Å and 4 F at 3.68 Å [distorted CsBr₈F₄ cuboctahedron]", "Rh": "2 F at 1.92 Å (180° apart) and 4 Br at 2.48 Å [RhF₂Br₄ octahedron]", "Br": "1 Rh at 2.48 Å and 4 Cs at 3.66 Å", "F": "1 Rh at 1.92 Å and 4 Cs at 3.68 Å"}, "lowest_mixture_of_other_formulas": [{"formula": "Cs3Rh2Br9", "space_group": "P6_3/mmc", "share_of_atoms": 0.518, "formation_energy_eV_per_atom": -1.253, "structure_is_from": "Alexandria"}, {"formula": "Cs2RhF6", "space_group": "P-3m1", "share_of_atoms": 0.333, "formation_energy_eV_per_atom": -2.516, "structure_is_from": "the Materials Project"}, {"formula": "CsBr3", "space_group": "Pnma", "share_of_atoms": 0.148, "formation_energy_eV_per_atom": -1.102, "structure_is_from": "the Materials Project"}], "energy_above_that_mixture_meV_per_atom": 75}, "structure": {"cell": {"a": 7.225, "c": 10.479}, "sites": [["Cs", "4d", 0, 0.5, 0.25], ["Rh", "2a", 0, 0, 0], ["Br", "8h", 0.2426, 0.2426, 0], ["F", "4e", 0, 0, 0.1833]], "relaxed_in": "r²SCAN+rVV10", "before_relaxation": {"source": "a calculated one, made by putting other elements into a structure from the Materials Project or the Crystallography Open Database and relaxing it with the learned potential PET-OMat", "space_group": "I4/mmm", "cell": {"a": 7.447, "c": 10.918}, "sites": [["Cs", "4d", 0, 0.5, 0.25], ["Rh", "2a", 0, 0, 0], ["Br", "8h", 0.2365, 0.2365, 0], ["F", "4e", 0, 0, 0.1787]]}}, "notes_on_the_results": {"notes": ["Another state ties with parallel spins, which are shown by convention.", "The magnetic order is undecided, since the lowest states are too close to rank with confidence.", "A distortion to a lower symmetry strains the crystal by up to 1.3% and shifts atoms by up to 0.02 Å, which is averaged out in the structure that is given.", "The band gap is indirect, from Γ to the zone-boundary point k = (0.5, 0.5, 0). Both edges of the gap belong to the minority spin. The least direct gap within one spin lies at the zone-boundary point k = (0.5, 0.5, 0). Here k is in the reciprocal axes of the conventional cell."], "on_the_method": {"known_error": "On compounds with a large volume per atom in our tests, it missed measured formation enthalpies by 0.06 eV per atom and volumes by 1.7% on average. Its competing phases and elements may have used any of our builds. Put on one zero, their energies agreed within 0.13 meV per atom in nine of ten, but about one magnetic run in fifty ended in another state."}}, "run_times": {"relaxation_and_ground_state": ["r²SCAN+rVV10 single point, 3 runs (9 atoms, spin-polarised): from 35 s (5×5×5 k-mesh, light settings) to 55 s (32 k-points) on 4 vCPUs (Intel Xeon), summing to 2.1 min.", "r²SCAN+rVV10 single point, 2 runs (spin-polarised, light settings): 6 s (9 atoms, 75 k-points) and 31 s (18 atoms, 64 k-points) on 16 vCPUs.", "r²SCAN+rVV10 single point (9 atoms, 7×7×7 k-mesh, spin-polarised): 4 s on one H100 GPU.", "r²SCAN+rVV10 relaxation (9 atoms, 144 k-points, spin-polarised, 9 steps): 23 s on one H100 GPU.", "r²SCAN+rVV10 single point, 4 runs (9 atoms): from 10 s (75 k-points, spin-polarised, light settings) to 13 s (5×5×5 k-mesh, spin-polarised) on 4 vCPUs, summing to 47 s.", "r²SCAN+rVV10 single point, 5 runs (18 atoms, spin-polarised): from 13 s (64 k-points, light settings) to 22 s (72 k-points) on 16 vCPUs (Intel Xeon), summing to 81 s.", "r²SCAN+rVV10 relaxation, 2 runs (spin-polarised, 5 steps): 9 s (9 atoms, 4×4×4 k-mesh) and 21 s (18 atoms, 32 k-points) on 16 vCPUs.", "r²SCAN+rVV10 single point with band energies, 2 runs (9 atoms, 5×5×5 k-mesh, spin-polarised): 10 s (bands at 8 k-points) and 14 s (bands at 96 k-points) on 16 vCPUs (Intel Xeon).", "Together these used 58 vCPU-minutes and 27 s of an H100."]}}